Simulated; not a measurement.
{"formula": "Sc4Ni2RhZn", "space_group": "R-3m", "property": "relaxed structure and formation energy", "method": {"name": "r²SCAN", "program": "dft", "known_error": "On alloys and other crystals with few anions or none in our tests, it missed measured formation enthalpies by 0.05 eV per atom and volumes by 1.5% on average. Its competing phases and elements may have used any of our builds. Put on one zero, their energies agreed within 0.13 meV per atom in nine of ten, but about one magnetic run in fifty ended in another state."}, "notes": ["A learned potential took the relaxation's first steps, and DFT finished it. No distortion of lower symmetry was looked for, except any that an order of spins or orbitals brings, so the crystal may be unstable against one.", "The hull is built from a list of measured and predicted phases of these elements, in the same method. Most of those were relaxed by a learned potential and then loosely by DFT, which in a few left the potential's cell as it was.", "In our tests the cohesive energies of 22 transition metals missed by 0.4 eV per atom on average, and a compound carries its elements' errors in proportion.", "The states at the Fermi level are averaged over about 0.1 eV.", "A label such as Sc1 counts that element's sites, in the structure's order.", "The formation energy is relative to hcp Sc (ferromagnetic in r²SCAN, unlike the real metal; the moments lower that metal by about 40 meV per Sc atom), ferromagnetic fcc Ni, fcc Rh and hcp Zn.", "Our list of phases has no other structure of this formula, so none was compared."], "structure": {"cell": {"a": 4.537, "c": 22.314}, "sites": [["Sc", "6c", 0, 0, 0.1226], ["Sc", "6c", 0, 0, 0.3732], ["Ni", "6c", 0, 0, 0.2505], ["Rh", "3a", 0, 0, 0], ["Zn", "3b", 0, 0, 0.5]], "relaxed_in": "r²SCAN", "before_relaxation": {"source": "a calculated one from the Alexandria database", "space_group": "R-3m", "cell": {"a": 4.568, "c": 22.481}, "sites": [["Sc", "6c", 0, 0, 0.1224], ["Sc", "6c", 0, 0, 0.373], ["Ni", "6c", 0, 0, 0.25], ["Rh", "3a", 0, 0, 0], ["Zn", "3b", 0, 0, 0.5]]}}, "values": {"formation_energy_eV_per_atom": -0.586, "energy_above_hull_meV_per_atom": 17, "cohesive_energy_eV_per_atom": 4.63, "band_gap_eV": 0.0, "states_at_fermi_level_per_eV_per_atom": 0.59, "unenhanced_sommerfeld_coefficient_mJ_per_K2_per_mol_of_atoms": 1.4, "density_g_per_cm3": 5.83, "volume_Å3_per_atom": 16.57, "magnetic_order": "none", "dimensions_of_bonding": 3, "is_polar": false, "nearest_neighbours_Å": {"Sc–Rh": 2.73, "Sc–Ni": 2.74, "Sc–Zn": 2.8}, "neighbours": {"Sc1": "1 Rh at 2.73 Å, 4 Ni (3 at 2.76 and 1 at 2.85 Å), 3 Zn at 2.80 Å and 6 Sc (3 at 3.20 and 3 at 3.28 Å)", "Sc2": "4 Ni (1 at 2.74 and 3 at 2.79 Å), 3 Rh at 2.77 Å, 1 Zn at 2.83 Å and 6 Sc (3 at 3.17 and 3 at 3.20 Å)", "Ni": "8 Sc at 2.74 to 2.85 Å, 3 Rh at 3.21 Å and 3 Zn at 3.22 Å", "Rh": "8 Sc (2 at 2.73 and 6 at 2.77 Å) and 6 Ni at 3.21 Å", "Zn": "8 Sc (6 at 2.80 and 2 at 2.83 Å) and 6 Ni at 3.22 Å"}, "lowest_mixture_of_other_formulas": [{"formula": "Sc2NiZn", "space_group": "P4/mmm", "share_of_atoms": 0.375, "formation_energy_eV_per_atom": -0.438, "structure_is_from": "Alexandria"}, {"formula": "ScNi", "space_group": "Pm-3m", "share_of_atoms": 0.312, "formation_energy_eV_per_atom": -0.466, "structure_is_from": "the Materials Project"}, {"formula": "Sc5Rh4Zn", "space_group": "P4/mmm", "share_of_atoms": 0.312, "formation_energy_eV_per_atom": -0.94, "structure_is_from": "OQMD"}], "energy_above_that_mixture_meV_per_atom": 17}, "notes_on_the_results": {"notes": ["No lower state came from starting with parallel or opposed spins. The first, coarse run had moments, which died in the relaxation."]}, "run_times": {"relaxation_and_ground_state": ["The learned potential PET-OMat, first guess at the structure, which DFT may not use (8 atoms): 8 s on 4 vCPUs (AMD EPYC).", "r²SCAN single point, 9 runs: from 7 s (8 atoms, 256 k-points, light settings) to 36 s (16 atoms, 128 k-points, spin-polarised, light settings) on 4 vCPUs (AMD EPYC), summing to 3.0 min.", "r²SCAN single point, 2 runs (16 atoms, 128 k-points, spin-polarised, light settings): 17 to 22 s each on 16 vCPUs (AMD EPYC).", "r²SCAN relaxation, 2 runs (8 atoms, 256 k-points, spin-polarised, 5 steps): 16 to 17 s each on 16 vCPUs (AMD EPYC).", "r²SCAN single point with band energies (8 atoms, 392 k-points, bands at 180 k-points): 8 s on 16 vCPUs (AMD EPYC).", "Together these used 34 vCPU-minutes."]}}